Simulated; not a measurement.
{"formula": "SbAs", "space_group": "R3m", "property": "Bader charges", "method": {"name": "r²SCAN+rVV10, with Bader's analysis of the density", "program": "our DFT code", "known_error": "In our tests on over 100 crystals, our DFT code's and VASP's mean charges of an element differed by 0.01 e in the median, and by about 0.3 e at most, in perchlorates, where our DFT code's match a calculation with all the electrons."}, "notes": ["A Bader charge is not an oxidation state: in a salt it's usually smaller, and in an alloy it also counts how the atoms share the space.", "Our own script averages the atoms' charges, and gives any maximum of the density on a bond between two like atoms of a non-metal or metalloid to those atoms.", "Electrons between the atoms, as in an electride, count as an atom's unless the density has a maximum there.", "The values leave out spin–orbit coupling."], "structure": {"cell": {"a": 4.056, "c": 10.891}, "sites": [["Sb", "3a", 0, 0, 0], ["As", "3a", 0, 0, 0.461]], "relaxed_in": "r²SCAN+rVV10", "starting_structure": "a calculated one from the Materials Project"}, "values": {"mean_charges_e": {"Sb": 0.44, "As": -0.44}, "mean_basin_volumes_Å3": {"Sb": 26.4, "As": 25.3}}, "ground_state": {"method": "r²SCAN+rVV10", "program": "our DFT code", "energy_above_hull_meV_per_atom": 0, "magnetic_order": "none"}, "run_times": {"this_property": ["Our DFT code, r²SCAN+rVV10 single point with Bader charges (2 atoms, 16×16×16 k-mesh): 25 s on 4 vCPUs (AMD EPYC)."]}}